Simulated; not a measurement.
{"formula": "Cs2MnTe3", "space_group": "Cmcm", "property": "Bader charges", "method": {"name": "r²SCAN+rVV10, with Bader's analysis of the density", "program": "our DFT code", "known_error": "In our tests on over 100 crystals, our DFT code's and VASP's mean charges of an element differed by 0.01 e in the median, and by about 0.3 e at most, in perchlorates, where our DFT code's match a calculation with all the electrons."}, "notes": ["Sites are numbered by element in the order of the structure's list, and are given only where an element's atoms differ by 0.05 e or more.", "A Bader charge is not an oxidation state: in a salt it's usually smaller, and in an alloy it also counts how the atoms share the space.", "Our own script averages the atoms' charges, and gives any maximum of the density on a bond between two like atoms of a non-metal or metalloid to those atoms.", "Electrons between the atoms, as in an electride, count as an atom's unless the density has a maximum there.", "The values leave out spin–orbit coupling.", "The remaining notes are on the crystal's structure and ground state.", "r²SCAN+rVV10 can give a metal moments that are too large, or that the real one lacks, and can choose the wrong order."], "values": {"mean_charges_e": {"Cs": 0.76, "Mn": 0.91, "Te": -0.81}, "charges_of_unlike_sites_e": {"Te1": -1.15, "Te2": -0.65}, "mean_basin_volumes_Å3": {"Cs": 41.3, "Mn": 15.4, "Te": 48.7}}, "structure": {"cell": {"a": 14.456, "b": 10.745, "c": 6.306}, "sites": [["Cs", "8g", 0.1453, 0.1624, 0.25], ["Mn", "4c", 0, 0.6075, 0.25], ["Te", "4c", 0, 0.8509, 0.25], ["Te", "8e", 0.3627, 0, 0]], "relaxed_in": "r²SCAN+rVV10", "starting_structure": "a calculated one from the Alexandria database"}, "ground_state": {"method": "r²SCAN+rVV10", "program": "our DFT code", "energy_above_hull_meV_per_atom": 85, "magnetic_order": "antiferromagnetic"}, "run_times": {"this_property": ["Our DFT code, r²SCAN+rVV10 single point with Bader charges (24 atoms, 128 k-points, spin-polarised): 6.0 min on 16 vCPUs (Intel Xeon)."]}}